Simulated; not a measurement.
{"formula": "ZrFe3Zn9", "space_group": "C2/m", "property": "magnetic ground state among collinear orders", "method": {"name": "r²SCAN", "program": "dft", "known_error": "On metals of V to Ni other than oxides and halides in our tests, it told rightly whether a magnet has a net moment or is an antiferromagnet in 82 of 96, made strong magnets' net moments 14% too large on average, and gave moments to 13 of 22 that have no magnetic order. Its competing phases and elements may have used any of our builds. Put on one zero, their energies agreed within 0.13 meV per atom in nine of ten, but about one magnetic run in fifty ended in another state."}, "notes": ["The moments are spins alone, and a site's is that within a sphere whose radius is about 0.4 of its atom's shortest bond.", "A label such as Fe1 counts that element's sites, in the structure's order.", "Moments that are too large can reverse the polarisation's sign, as they do in iron.", "r²SCAN puts the magnetic metals Cr, Fe and Co too low in energy beside many of their compounds, so one that has been made can seem unstable, most of all where that element is among its competing phases.", "In our tests r²SCAN made most magnetic metals' net moments too large, a few by over half. A weak moment can be several times too large, and even a large one may not be real."], "caution": "Some of these results are doubtful; see the notes after them.", "values": {"magnetic_order": "ferrimagnetic", "kind_of_order_is_decided_in_this_method": true, "net_moment_μB_per_formula_unit": 2.48, "magnetisation_T": 0.16, "site_moments_μB": {"Fe1": -2.67, "Fe2": 2.66}, "spin_polarisation_at_fermi_level_percent": -16, "list_of_orders": [{"order": "the ground state's order (spins opposed in none of the Fe2–Fe2 pairs at 2.50 Å, all of the Fe1–Fe2 pairs at 4.30 Å and none of the Fe2–Fe2 pairs at 6.05 Å)", "energy_meV_per_magnetic_atom": -77}, {"order": "spins opposed in none of the Fe2–Fe2 pairs at 2.50 Å, half of the Fe1–Fe2 pairs at 4.30 Å and all of the Fe2–Fe2 pairs at 6.05 Å", "energy_meV_per_magnetic_atom": -42}, {"order": "spins opposed in none of the Fe2–Fe2 pairs at 2.50 Å, half of the Fe1–Fe2 pairs at 4.30 Å and none of the Fe2–Fe2 pairs at 6.05 Å", "energy_meV_per_magnetic_atom": -31}, {"order": "parallel spins", "energy_meV_per_magnetic_atom": 0}, {"order": "spins opposed in all of the Fe2–Fe2 pairs at 2.50 Å, all of the Fe1–Fe2 pairs at 4.30 Å and none of the Fe2–Fe2 pairs at 6.05 Å", "energy_meV_per_magnetic_atom": 77}]}, "structure": {"cell": {"a": 5.024, "b": 12.151, "c": 6.521, "beta": 111.74}, "sites": [["Zr", "2a", 0, 0, 0], ["Fe", "2c", 0, 0, 0.5], ["Fe", "4e", 0.25, 0.25, 0], ["Zn", "2d", 0, 0.5, 0.5], ["Zn", "8j", 0.1095, 0.3905, 0.217], ["Zn", "8j", 0.1577, 0.1722, 0.3398]], "relaxed_in": "r²SCAN", "starting_structure": "a calculated one from the Alexandria database"}, "ground_state": {"method": "r²SCAN", "program": "dft", "energy_above_hull_meV_per_atom": 76}, "notes_on_the_results": {"notes": ["By their coarse meshes of k-points, the list's energies can be several meV off.", "The polarisation is averaged over about 0.1 eV, and is negative since it favours the minority spin.", "Spins are parallel out to 2.51 Å, and opposed in all of the Fe1–Fe2 pairs at 4.29 Å and in all at 4.95 Å.", "This is the lowest state found from 13 collinear starts. The list's distances and energies, per Fe, are from rougher runs with fewer k-points, on the structure relaxed from parallel spins. With the two compared states relaxed and with the full k-points, this state lies 75 meV per Fe below parallel spins. The list leaves out further states, from +9.3 up."]}}